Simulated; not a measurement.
{"material": "amorphous SiO₂/largely crystalline HfO₂ with an oxide layer of 75% Ti and 25% In", "family": "dipole layers between amorphous silica and largely crystalline hafnia", "design": {"dopant": "In", "codopant": "Ti", "share": 75}, "added_cations_1e14_per_cm2": {"In": 1.81, "Ti": 5.44}, "method": "Learned potentials made this structure. NEP89 quenched the two films, and PET-MAD relaxed them, and then, with every mass set to 25 u, melted the middle of the stack at 5000 K, held it at 3200 K for 4.5 ps, cooled it to 1400 K in 9 ps and then to 100 K, and relaxed it. r²SCAN at 500 eV (PAW, Γ point, dipole correction) then relaxed it for up to 12 steps, towards 0.12 eV/Å. Atoms tagged 0 stayed where the potentials put them, and those tagged 2 moved as one body. The undoped stacks' and crystalline oxides' values were calculated beforehand in the DFT code, with the same PAW files. A threshold shift is the vacuum step of a blank, which is the same stack with a layer of HfO₂, less this stack's.", "check_against_measurements": "This method missed its check: for six elements, differences between mean shifts were 0.32 V off, where 0.25 was allowed and predicting no change gives 0.44. That supports a large change's direction, and not its size. The other quantities are unchecked. No measured shift was compared for In. Measured with Ti alone, in other stacks: about +0.25 V for 1 nm of its oxide (Maeng et al., Applied Physics Letters 96, 082905, 2010).", "limits": "There is no silicon channel, gate metal or fixed charge, and the layer was put at the interface by hand. The potentials have no explicit long-range electrostatics. PET-MAD's energies favour large dipoles more than r²SCAN's do, so it probably exaggerates differences between layers. The slab's free faces can set its gap. The melt's height is fixed by an assumed volume for each oxide, which the added thickness mostly repeats.", "note": "This is one small glass. Its step scatters from glass to glass by 0.6 to 1.2 V, depending on the layer, so only the mean of many is a prediction. A state's shares are as the DFT code divides it among the atoms, and another division would give other shares.", "zero_of_the_shifts": "The blank only adds HfO₂ to HfO₂, which should shift nothing, yet its vacuum step lies 0.26 ± 0.05 V from that of the stack with no layer, for an unknown cause. So the zero of these shifts is unsure by about that much, and those from the blank were mostly more negative than the measured ones. This layer's mean shift is negative from the blank and positive from the stack with no layer, so the calculation doesn't show which way it moves a threshold.", "threshold_shift_of_all_cells_V": {"mean": -0.133, "standard_error": 0.06, "cells": 127, "mean_from_the_stack_with_no_layer": 0.128}, "r2SCAN": {"vacuum_step_hafnia_less_silica_eV": -2.982, "slab_gap_eV": 3.296, "highest_filled_state_shares": {"O": 0.96, "Si": 0.03, "Hf": 0.0, "In": 0.0, "Ti": 0.01}, "lowest_empty_state_shares": {"O": 0.22, "Si": 0.0, "Hf": 0.05, "In": 0.0, "Ti": 0.73}, "threshold_shift_V": 1.038, "largest_force_left_eV_per_angstrom": 0.114, "dopants": {"In": {"effective_coordination_number": 5.46, "oxygen_bond_angstrom": 2.157, "share_of_its_oxygens_on_Si": 0.22, "share_of_its_oxygens_on_Hf": 0.44}, "Ti": {"effective_coordination_number": 4.03, "oxygen_bond_angstrom": 1.843, "share_of_its_oxygens_on_Si": 0.27, "share_of_its_oxygens_on_Hf": 0.55}}, "Si_O_Si_bridges": 43, "oxygens_on_one_Si": 10, "O_O_bonds": 0}, "structure_from_the_learned_potentials": {"cell_angstrom": [10.5, 10.5, 29.0], "elements": "O O O O O Si Si O Si Si Si Si O O O O O O Si O O O Si O Si Si O Si Si O O O O O O Si O O O O Si O O O O Si Si Si O O O Si Si Si O O O O O O O Si O O O Si O O Si Si O O Hf Hf O Hf Hf O Hf O O O O O Hf O O O O Hf O O Hf Hf Hf Hf Hf O Hf O O Hf Hf O O O O O O O O Hf O O Hf O Hf O O O O O Hf O O Hf O O O O O Hf O O O O Hf O Hf O O O Hf O O In O O Ti In O O O O O Ti O Ti O Ti O Ti O O Ti O O", "tags": "11100010101011010011110001001100010111001110101101010011110111000111000021212112221112111112212111112221211122222222222121111112212221112112122211111111111111111111111", "positions_angstrom": [[7.669, 0.466, 10.193], [1.221, 8.114, 9.459], [9.536, 1.042, 11.972], [3.056, 2.138, 5.346], [9.836, 2.84, 7.639], [6.588, 8.017, 8.595], [9.177, 5.805, 13.694], [6.633, 6.939, 7.391], [2.812, 8.258, 9.394], [5.746, 5.693, 6.903], [6.0, 3.361, 11.339], [9.728, 3.36, 6.084], [9.676, 9.448, 10.337], [5.833, 8.354, 13.362], [7.892, 8.933, 8.441], [5.329, 1.628, 19.531], [4.562, 0.267, 6.513], [6.863, 2.815, 7.579], [7.537, 5.961, 10.894], [8.791, 4.593, 14.711], [7.27, 2.476, 11.816], [6.856, 7.229, 10.056], [1.737, 2.535, 6.18], [1.404, 1.349, 7.256], [3.181, 6.99, 6.759], [10.166, 5.5, 9.928], [0.522, 5.616, 8.588], [4.098, 9.515, 7.38], [0.222, 8.298, 10.68], [3.45, 8.488, 10.86], [2.936, 9.624, 8.531], [5.341, 8.984, 8.269], [10.031, 4.957, 6.209], [1.014, 8.564, 12.037], [1.696, 6.51, 6.358], [0.52, 1.472, 11.429], [5.779, 10.32, 15.108], [2.082, 6.454, 14.39], [3.284, 7.019, 8.393], [5.412, 4.876, 8.265], [5.858, 9.979, 13.501], [0.442, 1.716, 9.801], [6.348, 4.911, 11.119], [1.871, 3.975, 6.948], [4.856, 3.359, 12.477], [6.883, 3.196, 5.984], [1.061, 4.298, 12.229], [4.003, 4.524, 13.228], [3.531, 8.483, 6.257], [4.544, 7.302, 15.53], [0.426, 2.668, 5.224], [5.511, 7.01, 14.181], [5.512, 3.273, 8.379], [0.095, 1.511, 8.211], [8.586, 5.112, 9.922], [8.141, 6.176, 12.459], [0.639, 4.503, 10.698], [8.205, 6.769, 17.231], [6.562, 4.777, 5.854], [7.243, 0.053, 12.855], [2.895, 1.567, 15.691], [8.653, 10.07, 9.26], [9.449, 0.382, 8.113], [4.343, 6.039, 6.179], [8.344, 2.953, 5.376], [7.934, 0.998, 11.723], [5.469, 2.792, 9.91], [4.788, 5.948, 13.209], [0.892, 5.282, 7.049], [4.426, 1.811, 6.137], [4.299, 2.592, 7.56], [5.72, 2.302, 5.289], [7.23, 1.751, 23.346], [0.275, 3.201, 19.394], [1.977, 0.608, 23.766], [0.341, 7.133, 19.856], [3.729, 1.758, 23.346], [1.512, 8.136, 16.348], [9.93, 7.586, 16.784], [1.974, 5.861, 23.774], [0.227, 3.011, 21.767], [8.977, 8.301, 23.715], [2.359, 6.902, 19.753], [5.361, 2.177, 16.843], [3.5, 2.354, 19.837], [5.482, 0.608, 23.769], [2.604, 4.666, 12.446], [0.069, 5.261, 13.057], [0.354, 10.166, 14.824], [7.458, 1.399, 19.83], [9.497, 1.658, 19.677], [0.224, 5.537, 21.959], [3.725, 7.011, 23.343], [0.233, 0.006, 19.361], [8.978, 9.669, 22.237], [6.079, 6.622, 16.969], [7.271, 8.207, 19.536], [5.492, 9.211, 20.125], [8.407, 5.288, 18.705], [3.78, 9.934, 17.715], [8.975, 5.859, 23.776], [0.226, 1.754, 23.346], [5.478, 9.672, 22.241], [4.786, 4.17, 19.79], [5.477, 5.864, 23.773], [8.698, 1.81, 15.694], [9.413, 4.399, 20.214], [1.99, 4.218, 20.081], [7.23, 0.286, 21.948], [5.476, 3.05, 23.721], [8.978, 3.046, 23.729], [1.976, 9.675, 22.237], [1.974, 8.302, 23.709], [0.226, 8.263, 21.756], [7.228, 7.008, 23.346], [0.226, 0.29, 21.951], [8.977, 4.418, 22.254], [7.236, 3.009, 21.767], [5.473, 8.304, 23.715], [4.9, 4.876, 17.297], [3.728, 8.263, 21.757], [2.28, 5.359, 17.01], [3.316, 5.33, 18.71], [6.375, 8.614, 17.666], [2.732, 9.286, 14.013], [5.702, 10.482, 17.062], [0.049, 8.598, 18.584], [7.232, 8.258, 21.759], [3.726, 5.536, 21.96], [1.606, 1.596, 19.703], [3.73, 0.289, 21.953], [5.477, 4.424, 22.251], [1.979, 3.049, 23.721], [7.355, 3.321, 19.18], [9.794, 3.67, 17.621], [10.412, 6.071, 18.23], [0.225, 7.01, 23.343], [4.608, 0.028, 12.613], [3.653, 8.608, 19.381], [8.976, 0.603, 23.767], [8.812, 6.955, 20.044], [7.229, 5.535, 21.959], [1.974, 4.422, 22.25], [3.729, 3.011, 21.764], [7.243, 4.376, 17.042], [0.896, 8.167, 13.991], [7.298, 0.603, 18.091], [1.805, 0.499, 11.656], [5.795, 3.479, 18.214], [2.281, 10.154, 15.995], [8.929, 9.287, 16.523], [1.957, 9.563, 20.121], [3.822, 4.085, 14.775], [9.957, 6.897, 10.727], [6.753, 6.471, 15.046], [8.655, 3.536, 16.157], [6.602, 6.304, 19.067], [2.753, 6.727, 15.922], [4.176, 7.14, 18.123], [9.723, 0.296, 16.053], [0.847, 2.718, 12.423], [3.738, 2.972, 16.215], [9.682, 7.087, 14.664], [3.183, 3.141, 18.041], [2.986, 9.736, 12.224], [0.481, 0.509, 17.43], [8.728, 9.788, 20.116]]}, "structure_after_r2SCAN": {"cell_angstrom": [10.5, 10.5, 29.0], "elements": "O O O O O Si Si O Si Si Si Si O O O O O O Si O O O Si O Si Si O Si Si O O O O O O Si O O O O Si O O O O Si Si Si O O O Si Si Si O O O O O O O Si O O O Si O O Si Si O O Hf Hf O Hf Hf O Hf O O O O O Hf O O O O Hf O O Hf Hf Hf Hf Hf O Hf O O Hf Hf O O O O O O O O Hf O O Hf O Hf O O O O O Hf O O Hf O O O O O Hf O O O O Hf O Hf O O O Hf O O In O O Ti In O O O O O Ti O Ti O Ti O Ti O O Ti O O", "tags": "11100010101011010011110001001100010111001110101101010011110111000111000021212112221112111112212111112221211122222222222121111112212221112112122211111111111111111111111", "positions_angstrom": [[7.596, 0.488, 10.135], [1.135, 8.149, 9.33], [9.365, 1.049, 11.965], [3.056, 2.138, 5.346], [9.836, 2.84, 7.639], [6.588, 8.017, 8.595], [8.925, 5.665, 13.541], [6.633, 6.939, 7.391], [2.74, 8.247, 9.356], [5.746, 5.693, 6.903], [5.841, 3.314, 11.308], [9.728, 3.36, 6.084], [9.603, 9.438, 10.352], [5.542, 8.298, 13.198], [7.892, 8.933, 8.441], [4.759, 1.42, 19.259], [4.562, 0.267, 6.513], [6.863, 2.815, 7.579], [7.361, 5.923, 10.761], [8.384, 4.485, 14.518], [7.073, 2.426, 11.874], [6.713, 7.254, 10.056], [1.737, 2.535, 6.18], [1.404, 1.349, 7.256], [3.181, 6.99, 6.759], [9.972, 5.452, 9.782], [0.522, 5.616, 8.588], [4.098, 9.515, 7.38], [0.135, 8.238, 10.558], [3.321, 8.426, 10.848], [2.936, 9.624, 8.531], [5.341, 8.984, 8.269], [10.031, 4.957, 6.209], [0.937, 8.398, 11.927], [1.696, 6.51, 6.358], [0.371, 1.397, 11.417], [5.508, 10.235, 14.956], [1.731, 6.42, 14.191], [3.284, 7.019, 8.393], [5.412, 4.876, 8.265], [5.626, 9.918, 13.354], [0.395, 1.676, 9.806], [6.216, 4.85, 11.057], [1.871, 3.975, 6.948], [4.61, 3.338, 12.344], [6.883, 3.196, 5.984], [0.795, 4.191, 12.091], [3.667, 4.494, 12.985], [3.531, 8.483, 6.257], [4.132, 7.22, 15.3], [0.426, 2.668, 5.224], [5.138, 6.954, 13.977], [5.512, 3.273, 8.379], [0.095, 1.511, 8.211], [8.368, 5.183, 9.672], [7.996, 6.131, 12.29], [0.154, 4.285, 10.626], [7.677, 6.696, 17.094], [6.562, 4.777, 5.854], [7.046, -0.05, 12.741], [2.3, 1.526, 15.431], [8.622, 10.092, 9.245], [9.449, 0.382, 8.113], [4.343, 6.039, 6.179], [8.344, 2.953, 5.376], [7.769, 0.969, 11.686], [5.418, 2.713, 9.874], [4.434, 5.92, 12.976], [0.892, 5.282, 7.049], [4.426, 1.811, 6.137], [4.299, 2.592, 7.56], [5.72, 2.302, 5.289], [6.643, 1.56, 23.083], [-0.301, 3.021, 19.139], [1.39, 0.416, 23.502], [-0.224, 6.903, 19.631], [3.142, 1.567, 23.083], [1.017, 8.038, 16.191], [9.423, 7.447, 16.586], [1.387, 5.67, 23.51], [-0.36, 2.82, 21.504], [8.39, 8.11, 23.452], [1.801, 6.742, 19.505], [4.79, 2.058, 16.583], [2.94, 2.182, 19.553], [4.895, 0.416, 23.506], [2.323, 4.68, 12.117], [-0.166, 5.078, 13.025], [-0.108, 10.075, 14.579], [6.886, 1.244, 19.584], [8.924, 1.483, 19.446], [-0.362, 5.345, 21.696], [3.138, 6.82, 23.08], [-0.337, -0.166, 19.114], [8.391, 9.478, 21.974], [5.567, 6.493, 16.737], [6.719, 8.015, 19.302], [4.916, 9.027, 19.876], [7.845, 5.122, 18.468], [3.237, 9.826, 17.508], [8.388, 5.668, 23.513], [-0.361, 1.563, 23.083], [4.891, 9.481, 21.977], [4.216, 3.99, 19.542], [4.89, 5.672, 23.51], [8.15, 1.669, 15.413], [8.843, 4.212, 19.962], [1.408, 4.058, 19.824], [6.642, 0.095, 21.685], [4.889, 2.858, 23.457], [8.391, 2.855, 23.466], [1.389, 9.484, 21.974], [1.387, 8.111, 23.446], [-0.361, 8.071, 21.493], [6.641, 6.817, 23.082], [-0.361, 0.098, 21.688], [8.39, 4.227, 21.991], [6.649, 2.818, 21.504], [4.886, 8.113, 23.452], [4.354, 4.744, 17.046], [3.141, 8.072, 21.494], [1.772, 5.24, 16.738], [2.748, 5.178, 18.456], [5.82, 8.482, 17.454], [2.419, 9.225, 13.993], [5.202, 10.362, 16.863], [-0.53, 8.411, 18.397], [6.645, 8.067, 21.496], [3.139, 5.344, 21.697], [1.042, 1.427, 19.436], [3.143, 0.098, 21.69], [4.89, 4.232, 21.988], [1.392, 2.858, 23.458], [6.783, 3.159, 18.908], [9.212, 3.492, 17.377], [9.875, 5.871, 17.998], [-0.362, 6.819, 23.08], [4.37, 0.018, 12.532], [3.084, 8.448, 19.123], [8.389, 0.411, 23.504], [8.25, 6.749, 19.838], [6.642, 5.344, 21.696], [1.387, 4.231, 21.986], [3.142, 2.82, 21.501], [6.702, 4.279, 16.781], [0.526, 8.123, 13.845], [6.802, 0.489, 17.829], [1.589, 0.359, 11.65], [5.237, 3.348, 17.929], [1.766, 10.1, 15.857], [8.432, 9.142, 16.234], [1.396, 9.401, 19.867], [3.377, 4.025, 14.509], [9.871, 6.838, 10.61], [6.338, 6.357, 14.858], [8.105, 3.382, 15.904], [6.021, 6.133, 18.835], [2.32, 6.681, 15.75], [3.601, 6.996, 17.843], [9.194, 0.156, 15.765], [0.773, 2.621, 12.408], [3.183, 2.904, 15.936], [9.354, 6.95, 14.517], [2.638, 3.012, 17.784], [2.78, 9.632, 12.201], [-0.081, 0.355, 17.192], [8.136, 9.609, 19.863]]}, "run_times": ["melt and quench of 2 cells with the learned potential PET-MAD, 64 runs (167 atoms): 2,274 to 6,223 s each on 4 vCPUs (AMD EPYC, Intel Xeon).", "r²SCAN relaxation, 128 runs (167 atoms): 106 to 886 s each on 16 vCPUs (AMD EPYC, Intel Xeon).", "HSE06 single point, 4 runs (167 atoms): 436 to 831 s each on 16 vCPUs (AMD EPYC, Intel Xeon)."]}